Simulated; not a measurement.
{"formula": "Ni2ZnAs", "space_group": "P2_1/c", "property": "optical response and colour of a metal", "method": {"name": "r²SCAN", "program": "dft", "known_error": "In our tests on 21 metals, its reflectance near 633 nm missed the measured one by 4 percentage points in the median, but by 19 to 28 in copper, TiN and AuAl₂, and in an earlier test by 38 in VN."}, "notes": ["The spectrum is that of independent particles, without local fields or spin–orbit coupling. The free electrons' damping isn't calculated, but taken as 0.1 eV. The transitions between bands are smeared by 0.1 eV, and their lifetimes, which would smooth peaks and dips, are left out.", "A reflectance is a flat surface's at normal incidence, and the colour is that of its mirror reflection in daylight. They and ε are means over polarisations. The film is free-standing and has that mean ε, and the sunlight is AM1.5G. The sphere is far smaller than the wavelength, and a value for a range is a mean over photon energy.", "The lowest plasmon is taken as the first energy at which ε₁ rises through zero with an ε₂ under 2, or under 5 if that zero is sharp. The strongest peak of energy loss can lie far higher. Over 8 eV ε₁ often grazes zero, so the plasmon can be many eV wide, and another zero could have counted. Its energy hasn't been tested against measurement."], "values": {"unscreened_plasma_energy_of_free_electrons_eV": 3.08, "least_unscreened_plasma_energy_over_polarisations_eV": 2.74, "polarisation_of_plasmon_and_onset": "in the direction in which the crystal conducts best", "lowest_plasmon_eV": 18.32, "interband_onset_eV": null, "reflectance_percent": {"450 nm": 48, "550 nm": 50, "633 nm": 54, "650 nm": 54}, "permittivity_at_633_nm": {"ε1": -0.28, "ε2": 19}, "interband_ε2": {"0.5 eV": 60, "0.75 eV": 47, "1 eV": 34, "1.25 eV": 26, "1.5 eV": 26, "2 eV": 19, "3 eV": 15, "5 eV": 9.7}, "plasmonic_quality_−ε1/ε2_at_633_nm": 0.01, "colour_CIELAB": {"L*": 76, "a*": 2, "b*": 2, "C*": 3}, "sunlight_absorbed_by_an_opaque_piece_percent": 44, "daylight_through_a_10_nm_film_percent": 26, "width_of_hyperbolic_range_eV": 0.0, "absorption_of_a_small_sphere_in_water_um2_per_um3": {"400 to 700 nm": 15, "700 to 1350 nm": 5.2}, "mean_interband_ε2_from_800_to_2500_nm": 37}, "structure": {"cell": {"a": 6.758, "b": 5.79, "c": 5.421, "beta": 91.1}, "sites": [["Ni", "4e", 0.0866, 0.1957, 0.4898], ["Ni", "4e", 0.3477, 0.6749, 0.0057], ["Zn", "4e", 0.3817, 0.1203, 0.1951], ["As", "4e", 0.1472, 0.5584, 0.316]], "relaxed_in": "r²SCAN", "starting_structure": "a calculated one from the Alexandria database"}, "ground_state": {"method": "r²SCAN", "program": "dft", "energy_above_hull_meV_per_atom": 76, "magnetic_order": "none"}, "notes_on_the_results": {"notes": ["The free electrons' plasma energy is 3.08 eV (3.3 at 39° from c, 3.2 at 40° from a and 2.7 along b). The plasmon is given for light polarised in the direction in which the crystal conducts best. That polarisation's ε₁ first rises through zero at 1.34 eV, but with an ε₂ of 27 that is too damped to count as a plasmon. The lowest zero that is sharp, or has little loss, is the plasmon at 18.32 eV.", "For light polarised in the direction in which the crystal conducts best, the ε₂ of the transitions between bands is already over 1 at 0.3 eV, the lowest energy that is looked at, so no onset is given. A clear window, in which it stays under 1 just above the plasmon, is looked for only where the plasmon lies under 5 eV.", "At 633 nm, by axis, ε is −2.0 + 17i at 18° from a, 0.01 + 17i at 19° from c and 1.2 + 23i along b. Depending on the polarisation, the reflectance runs from 52 to 55%, a contrast of 4 points by the unrounded values.", "The absorption of a small sphere of it in water has no strong, clear peak between 0.5 and 5 eV, but rises to 54 μm² per μm³ by 5 eV. The sphere's plasmon needs ε₁ near −3.5 and a small ε₂.", "From 0.66 eV to 2.26 eV, ε₁ is negative for one polarisation and positive for another, and that is the widest of several such stretches. But to count as hyperbolic it has to be larger in size than ε₂ in both, and no such range is 0.05 eV wide. Within that stretch it comes nearest at 1.26 eV, where ε is −6.4 + 25i nearly perpendicular to the bc plane and 7.1 + 27i along b."]}, "run_times": {"this_property": ["r²SCAN single point with independent-particle optics (16 atoms, 300 k-points, 150-point k-mesh for the optics, 235 bands, k·p interpolation between the k-points): 2.0 min on 16 vCPUs (Intel Xeon)."]}}